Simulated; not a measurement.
{"fragment": "CH3C(O)CHCHCHCH", "formula": "C6H7O", "face": "Pt(111)", "about": "Part of a network of reactions for the thermal atomic layer deposition of Pt on itself. The slab was cut from the crystal at rev-vdW-DF2's lattice (a = 3.954 Å), and is 6.8 Å thick, with its lowest 50% of atoms held. In rev-vdW-DF2's tests of this slab with Cl, CO and an adatom, a finer k-mesh than the energies' moved an energy of adsorption by up to 0.02 eV (1.5%), a wider cell (where the site was the same) by 0.03 eV (1.7%), and more held layers by 0.04 eV (2.7%), where the percentages are of those energies' mean size.", "method": "Plane-wave PAW DFT. rev-vdW-DF2 made the structures and vibrations, from starts that learned potentials proposed, and r²SCAN+rVV10, optB88-vdW and RPBE are single points on those structures. optB88-vdW is close kin to rev-vdW-DF2, so their agreement shows little, and RPBE has no dispersion, so it binds large fragments too weakly. A star marks what is adsorbed. Each fragment is alone in its cell on a clean face, where a film that grows is crowded and rough. Energies are electronic, with no zero-point energy unless they say so. The slab is Pt76, with its lowest 38 atoms held, in a cell of 1.29 nm² by 25 Å, with a dipole correction. Its k-mesh is 2×2 shifted for structures and 3×3 shifted for energies, which are extrapolated from a Gaussian smearing of 0.2 eV. Each energy had a search for lower electronic states. rev-vdW-DF2's also tested for a magnet, and the other methods have spin only where it found one. Free molecules and solids were relaxed in rev-vdW-DF2 too, in cells and meshes of their own, and each method has one cutoff for them and the slab. Atoms count as bonded within 1.22 times the sum of their covalent radii plus 0.1 Å, and hollows of different stacking aren't told apart. Wavenumbers are with the slab held still, so by the reduced mass the stretch of a bond to one of its atoms is too low, by up to about half where that atom is much the lighter.", "search": "The learned potential PET-MAD relaxed 112 starts, which were made by docking it at random sites. It then tried 96 changes to the lowest. Another learned potential relaxed 144 more starts. DFT relaxed 5 of the proposed structures.", "known_errors": ["Against 9 binding energies of H, O and small molecules on Ru, Rh and Ir, derived from measurements, the mean absolute error was 0.33 eV (29% of the mean size) in rev-vdW-DF2, 0.49 (43%) in r²SCAN+rVV10, 0.33 (29%) in optB88-vdW and 0.29 (25%) in RPBE. In rev-vdW-DF2, all of them were too strong. RPBE's error is mostly that of NH₃ and two alkanes, which it binds too weakly or not at all. In rev-vdW-DF2, 7 differences between them of over 0.2 eV (0.61 on average) were 25% off, and 100% had the right sign. So rev-vdW-DF2 missed our pass mark (0.2 eV and 25%, with differences under 50% off and 85% right in sign). Trends between faces are barely tested. No measured case had a halogen, a precursor or a large ligand, or was on Mo or a compound.", "A random 75 early fragments were searched again, about three times as hard and from another seed. In rev-vdW-DF2 that found a state over 0.1 eV lower (3% of a mean formation energy) in 6 of them, by at most 0.8 eV. The larger ones among them had had about 50 to 65 starts on PET-MAD, where later ones have 112."], "first_starts_that_became_something_else_on_PET-MAD": {"cyclo[C(CH3)CHCHCHCHO]*": 2, "CH3C(O)CHCHCCH* + H*": 1, "cyclo[CH(C(CH3)(O))CHCHCH]*": 1}, "formation_energy_eV": {"reaction": "6 CH4(g) + H2O(g) → CH3C(O)CHCHCHCH* + 9.5 H2(g)", "rev-vdW-DF2": 5.32, "r²SCAN+rVV10": 5.7, "optB88-vdW": 5.31, "RPBE": 7.77, "range": "2.46 eV, 41% of their mean size (0.39 eV without RPBE)", "signs": "agree"}, "in_rev-vdW-DF2": {"bonded": "C to 2 Pt; C to 1 Pt (×3)", "bonds_to_the_slab_Å": {"C1–Pt(s)": [2.04, 2.08], "C3–Pt(s)": [2.19], "C5–Pt(s)": [2.21], "C7–Pt(s)": [2.12]}, "own_bonds_Å": {"C1–C3": 1.47, "C3–C5": 1.43, "C5–C7": 1.48, "C7–C9": 1.51, "C9–C10": 1.51, "C9–O14": 1.23}, "bader_charge_e": -0.07, "bader_charges_e": {"C1": -0.14, "C3": -0.05, "C5": -0.04, "C7": -0.07, "C9": 0.95, "C10": -0.01, "O14": -1.1}, "work_function_eV": {"clean": 5.95, "with_it": 5.14}, "d_band_centre_of_the_bonded_atoms_when_clean_eV": -2.18, "largest_move_of_a_slab_atom_Å": 0.21, "wavenumbers_cm-1": "40 84 85 119 139 182 267 333 380 396 430 481 565 572 612 637 736 840 857 907 920 943 977 996 1050 1122 1135 1194 1258 1328 1343 1393 1402 1413 1630 2921 2968 2980 2983 3011 3045 3048", "poses_and_their_eV_above_it_on_the_structures_mesh": [["C to 2 Pt; C to 1 Pt (×3)", 0.0], ["C to 2 Pt; C to 1 Pt (×3)", 0.16], ["C to 2 Pt; C to 1 Pt (×3); O to 1 Pt", 0.16], ["C to 2 Pt; C to 1 Pt (×4); O to 1 Pt", 0.29]], "structure_Å": "C1 0.00 0.00 1.62; H2 -0.79 -0.18 2.36; C3 1.39 -0.04 2.08; H4 1.69 -0.96 2.60; C5 2.30 1.06 2.18; H6 3.28 0.85 2.63; C7 1.93 2.49 2.15; H8 0.90 2.69 2.49; C9 2.95 3.39 2.78; C10 2.45 4.69 3.37; H11 2.04 4.47 4.38; H12 1.64 5.12 2.76; H13 3.27 5.40 3.47; O14 4.14 3.07 2.85; Pt(s) -0.08 -1.43 0.12; Pt(s) -0.43 1.33 0.13; Pt(s) 2.37 0.22 0.14; Pt(s) 1.89 3.01 0.10"}, "run_times": ["a search for a fragment's poses with the learned potential PET-MAD (90 atoms): 670 s on 16 vCPUs (AMD EPYC).", "relaxations with a learned potential, and not DFT (90 atoms): 29 s on one shared H100.", "rev-vdW-DF2 relaxation of a slab, 6 runs (76 to 90 atoms): 85 to 774 s each on 16 vCPUs (AMD EPYC, Intel Xeon).", "rev-vdW-DF2 single point on a slab, with a search for lower electronic states, 3 runs (76 to 90 atoms): 26 to 482 s each on 16 vCPUs (AMD EPYC).", "r²SCAN+rVV10 single point on a slab, with a search for lower electronic states, 2 runs (76 to 90 atoms): 201 to 259 s each on 16 vCPUs (AMD EPYC).", "optB88-vdW single point on a slab, with a search for lower electronic states, 2 runs (76 to 90 atoms): 106 to 125 s each on 16 vCPUs (AMD EPYC).", "RPBE single point on a slab, with a search for lower electronic states, 2 runs (76 to 90 atoms): 88 to 102 s each on 16 vCPUs (AMD EPYC, Intel Xeon).", "rev-vdW-DF2 force constants of an adsorbate by finite differences in the DFT code, 3 runs (90 atoms): 779 to 1,386 s each on 16 vCPUs (AMD EPYC, Intel Xeon)."]}